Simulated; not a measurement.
{"material": "amorphous Mg₂Nd₂O₅ on GaAs", "family": "amorphous insulators on silicon, germanium and other cubic channels", "design": {"channel": "GaAs", "host": "Mg", "guest": "Nd", "share": 0.5, "nitrogen": 0}, "what": "one cell of amorphous Mg₂Nd₂O₅", "formula": "Mg24Nd24O60", "method": "Quenched from the melt with the learned potential PET-MAD, which also gave the vibrations, and relaxed with its cell in r²SCAN (our DFT code). The gap with vibrations is from one snapshot, so its difference from the gap at rest is noisy. A gap is at Γ. It passes over one filled level for every 20 anions, and up to as many empty ones that are spread over fewer than ten atoms. The optical permittivity is from r²SCAN in VASP.", "check_against_measurements": {"summary": "This method failed its check, against internal photoemission from one group on 12 channels and photoemission from seven groups on silicon. Between channels, a change in the insulator's conduction edge over the channel's valence edge was 0.68 eV off (root mean square), where 0.5 was allowed and predicting no change gives 0.70. A change of insulator was 0.69 eV off for electrons, against 0.64, and 0.87 for holes, against 0.92. Without silica, both were about twice as far off as predicting no change. Against internal photoemission, the conduction edges of insulators other than silica lay 0.5 eV too low on silicon, on average, and 0.5 eV too high on germanium. Barriers for holes were 0.7 eV too high on average, and Al₂O₃'s and HfO₂'s on silicon 0.9 to 2.3 eV too high. Nine of the alloy channels weren't compared, SiGe among them. The channel's gap, which the barrier for electrons subtracts, is unchecked, as are the density, the permittivity and the bonds.", "properties": {}}, "known_limit": "Where our DFT code holds a lanthanide's 4f shell in the core, it uses pslibrary's PAW files with an added f projector. That projector was set by agreement with VASP, so a repeat in VASP isn't wholly independent.", "caveats": ["The learned potential treated Nd as La. DFT has Nd with its 4f shell in the core, so the edges leave out any 4f levels.", "By our own rule, a cell is partly crystallised if its cations' strongest Bragg peak is over half a perfect crystal's. Glassy ones have 0.15 to 0.4 of it, and some lie between.", "The hybrid's gaps of these glasses can miss those of real films by about 2 eV either way. Silica's is 9.9 eV against a measured 8.9 (Afanas'ev and Stesmans, 2000)."], "quench_ps": 14.7, "partly_crystallised": false, "density_g_cm3": 5.358, "optical_permittivity_zz": 3.695, "gap_ev": {"r2scan": 3.514, "hse06": 4.432, "dielectric_dependent_pbe0": 5.339, "dielectric_dependent_pbe0_with_vibrations": 4.924}, "cations": {"Mg": {"anions_around": 4.75, "median_bond_angstrom": 2.023}, "Nd": {"anions_around": 6.5, "median_bond_angstrom": 2.423}}, "largest_force_left_ev_angstrom": 0.014, "structure_from_learned_potential": {"lattice_angstrom": [[11.684, 0.0, 0.0], [0.0, 11.684, 0.0], [0.0, 0.0, 11.684]], "sites_fractional": [["O", 0.0537, 0.4281, 0.9572], ["O", 0.5016, 0.3686, 0.482], ["O", 0.1368, 0.5064, 0.1983], ["Nd", 0.9479, 0.8923, 0.3116], ["O", 0.9154, 0.0399, 0.1749], ["O", 0.9725, 0.6225, 0.0949], ["Nd", 0.4845, 0.8131, 0.4581], ["Nd", 0.1851, 0.5843, 0.0077], ["Mg", 0.6227, 0.1649, 1.0], ["O", 0.3396, 0.1966, 0.5192], ["Mg", 0.382, 0.3189, 0.382], ["O", 0.8496, 0.4611, 0.8054], ["O", 0.1616, 0.0047, 0.7512], ["Nd", 0.1682, 0.8954, 0.9149], ["Nd", 0.8032, 0.2059, 0.2074], ["O", 0.5827, 0.6333, 0.4476], ["Mg", 0.3801, 0.4226, 0.8733], ["Nd", 0.3368, 0.9752, 0.6466], ["O", 0.0729, 0.7809, 0.5474], ["O", 0.2774, 0.5, 0.5606], ["Mg", 0.6254, 0.8923, 0.2188], ["Mg", 0.1675, 0.3032, 0.9856], ["Mg", 0.8758, 0.4872, 0.6433], ["Nd", 0.4937, 0.3989, 0.1192], ["O", 0.1727, 0.0242, 0.2089], ["O", 0.6909, 0.4876, 0.6228], ["Mg", 0.9719, 0.6618, 0.4823], ["O", 0.0564, 0.46, 0.6787], ["O", 0.6563, 0.2161, 0.6014], ["O", 0.2845, 0.5582, 0.8273], ["Mg", 0.2543, 0.5297, 0.3893], ["O", 0.9051, 0.9885, 0.4852], ["O", 0.7296, 0.2281, 0.8828], ["O", 0.7778, 0.8249, 0.1833], ["Nd", 0.6564, 0.4204, 0.8272], ["O", 0.884, 0.3758, 0.5196], ["Mg", 0.1028, 0.1355, 0.8352], ["O", 0.2947, 0.9305, 0.4405], ["O", 0.8294, 0.8201, 0.8477], ["Mg", 0.0561, 0.6415, 0.2577], ["O", 0.3318, 0.686, 0.3824], ["O", 0.9079, 0.6942, 0.3358], ["O", 0.2738, 0.7631, 0.0329], ["Nd", 0.9185, 0.8649, 0.652], ["Mg", 0.0011, 0.4307, 0.1156], ["Mg", 0.4825, 0.2538, 0.6078], ["Mg", 0.8638, 0.1387, 0.8415], ["O", 0.4617, 0.3838, 0.7264], ["O", 0.5654, 0.789, 0.9571], ["O", 0.7891, 0.0439, 0.7162], ["Nd", 0.3059, 0.8473, 0.2106], ["O", 0.8786, 0.6522, 0.6185], ["Mg", 0.5185, 0.1066, 0.2182], ["Nd", 0.6922, 0.372, 0.4608], ["O", 0.5933, 0.0332, 0.8889], ["O", 0.7438, 0.5853, 0.9953], ["Nd", 0.7894, 0.6115, 0.1968], ["Nd", 0.9042, 0.1787, 0.5756], ["O", 0.982, 0.2227, 0.7604], ["O", 0.0933, 0.7225, 0.8538], ["Nd", 0.4674, 0.5366, 0.5955], ["Nd", 0.3792, 0.1472, 0.8812], ["Mg", 0.0559, 0.1037, 0.1002], ["Mg", 0.9952, 0.3805, 0.812], ["O", 0.4607, 0.1308, 0.7164], ["O", 0.2223, 0.274, 0.8213], ["O", 0.3676, 0.2097, 0.2471], ["O", 0.3323, 0.7597, 0.6479], ["O", 0.0888, 0.273, 0.146], ["Nd", 0.8996, 0.6342, 0.8971], ["O", 0.5027, 0.28, 0.9496], ["Mg", 0.2868, 0.1163, 0.1319], ["Nd", 0.162, 0.6308, 0.6742], ["O", 0.0773, 0.2122, 0.5], ["O", 0.6605, 0.0298, 0.1138], ["Nd", 0.2147, 0.1172, 0.3892], ["O", 0.9741, 0.0546, 0.9422], ["O", 0.2149, 0.3481, 0.3739], ["O", 0.3667, 0.9203, 0.8584], ["Nd", 0.6463, 0.8672, 0.7636], ["Nd", 0.022, 0.3831, 0.3758], ["O", 0.4154, 0.0168, 0.1044], ["O", 0.5323, 0.9423, 0.6034], ["Mg", 0.704, 0.6614, 0.5841], ["O", 0.0881, 0.5651, 0.4184], ["Nd", 0.8089, 0.9346, 0.0233], ["O", 0.7363, 0.8339, 0.577], ["O", 0.2978, 0.3952, 0.038], ["O", 0.8721, 0.4054, 0.2251], ["O", 0.384, 0.4662, 0.28], ["O", 0.5894, 0.5674, 0.1776], ["Mg", 0.2393, 0.3736, 0.2046], ["Mg", 0.2033, 0.7853, 0.4426], ["Nd", 0.4142, 0.7122, 0.834], ["Mg", 0.4816, 0.6153, 0.2987], ["O", 0.5747, 0.996, 0.3427], ["Mg", 0.6383, 0.1358, 0.7565], ["O", 0.4977, 0.7872, 0.2505], ["Nd", 0.2058, 0.3274, 0.6248], ["O", 0.5015, 0.5285, 0.9379], ["O", 0.1245, 0.7923, 0.288], ["O", 0.6152, 0.2436, 0.166], ["Nd", 0.6863, 0.0299, 0.4993], ["Mg", 0.4941, 0.9347, 0.9831], ["O", 0.7807, 0.1933, 0.3924], ["Mg", 0.5913, 0.6395, 0.0237], ["O", 0.5735, 0.6862, 0.7067], ["O", 0.1945, 0.1241, 0.9895]]}, "structure_after_r2scan": {"lattice_angstrom": [[11.746, -0.093, -0.018], [-0.093, 11.387, 0.032], [-0.018, 0.032, 11.598]], "sites_fractional": [["O", 0.0556, 0.4224, 0.9527], ["O", 0.5007, 0.3753, 0.4839], ["O", 0.1354, 0.5079, 0.1929], ["Nd", 0.936, 0.8863, 0.3084], ["O", 0.9132, 0.0378, 0.1739], ["O", 0.9724, 0.6211, 0.0867], ["Nd", 0.4732, 0.8244, 0.4491], ["Nd", 0.1819, 0.5822, 0.0018], ["Mg", 0.6233, 0.1712, 0.9988], ["O", 0.3347, 0.1992, 0.5281], ["Mg", 0.3811, 0.3254, 0.3855], ["O", 0.8529, 0.4658, 0.8036], ["O", 0.1628, 0.9999, 0.7481], ["Nd", 0.1727, 0.8953, 0.9146], ["Nd", 0.7977, 0.201, 0.21], ["O", 0.5706, 0.6483, 0.4551], ["Mg", 0.3831, 0.4204, 0.8753], ["Nd", 0.3403, 0.9749, 0.6502], ["O", 0.0763, 0.7766, 0.5549], ["O", 0.2823, 0.501, 0.5615], ["Mg", 0.6263, 0.888, 0.2164], ["Mg", 0.1693, 0.3, 0.9824], ["Mg", 0.8724, 0.4877, 0.6399], ["Nd", 0.4904, 0.4014, 0.1214], ["O", 0.1776, 0.0226, 0.2098], ["O", 0.6932, 0.487, 0.6204], ["Mg", 0.974, 0.6567, 0.4837], ["O", 0.0585, 0.4649, 0.6732], ["O", 0.6496, 0.2098, 0.5952], ["O", 0.2877, 0.5586, 0.8302], ["Mg", 0.2537, 0.5342, 0.3897], ["O", 0.9026, 0.9807, 0.4824], ["O", 0.7272, 0.2398, 0.8783], ["O", 0.776, 0.8168, 0.1773], ["Nd", 0.6579, 0.4383, 0.8311], ["O", 0.8854, 0.3749, 0.5146], ["Mg", 0.1002, 0.1318, 0.8296], ["O", 0.2932, 0.9374, 0.4476], ["O", 0.831, 0.8223, 0.8469], ["Mg", 0.0538, 0.6417, 0.2547], ["O", 0.321, 0.6983, 0.3745], ["O", 0.9028, 0.6829, 0.3358], ["O", 0.2731, 0.7617, 0.0338], ["Nd", 0.9184, 0.8608, 0.6528], ["Mg", 0.0038, 0.4246, 0.1111], ["Mg", 0.4787, 0.2563, 0.6121], ["Mg", 0.8603, 0.1447, 0.8365], ["O", 0.4759, 0.3885, 0.7333], ["O", 0.571, 0.7922, 0.959], ["O", 0.7901, 0.0479, 0.7093], ["Nd", 0.2996, 0.8461, 0.2086], ["O", 0.8773, 0.6567, 0.6185], ["Mg", 0.5188, 0.1079, 0.2211], ["Nd", 0.6896, 0.3594, 0.4677], ["O", 0.6059, 0.0304, 0.8893], ["O", 0.7405, 0.5775, 0.9887], ["Nd", 0.7952, 0.5997, 0.1882], ["Nd", 0.9066, 0.1748, 0.5683], ["O", 0.9837, 0.2226, 0.7512], ["O", 0.0937, 0.7184, 0.8532], ["Nd", 0.4707, 0.5406, 0.6002], ["Nd", 0.3754, 0.1441, 0.8839], ["Mg", 0.0557, 0.1002, 0.1023], ["Mg", 0.9953, 0.3834, 0.8057], ["O", 0.4599, 0.1279, 0.7206], ["O", 0.2282, 0.2709, 0.8161], ["O", 0.3685, 0.2098, 0.2533], ["O", 0.3436, 0.7559, 0.6533], ["O", 0.0937, 0.2694, 0.147], ["Nd", 0.9009, 0.6364, 0.8956], ["O", 0.496, 0.2764, 0.9575], ["Mg", 0.2874, 0.1203, 0.1319], ["Nd", 0.1716, 0.6331, 0.6753], ["O", 0.077, 0.2095, 0.4937], ["O", 0.6632, 0.0354, 0.1162], ["Nd", 0.2177, 0.1206, 0.3882], ["O", 0.9677, 0.0573, 0.9411], ["O", 0.2146, 0.3489, 0.3746], ["O", 0.3678, 0.9215, 0.8621], ["Nd", 0.6488, 0.8642, 0.7659], ["Nd", 0.0223, 0.3804, 0.3715], ["O", 0.4155, 0.0219, 0.1012], ["O", 0.5334, 0.9383, 0.6056], ["Mg", 0.7021, 0.6633, 0.5844], ["O", 0.0885, 0.5625, 0.4153], ["Nd", 0.8062, 0.9382, 0.0209], ["O", 0.7362, 0.8346, 0.5852], ["O", 0.2974, 0.3942, 0.039], ["O", 0.8766, 0.3989, 0.2215], ["O", 0.3823, 0.472, 0.2779], ["O", 0.5991, 0.5644, 0.1862], ["Mg", 0.2389, 0.3765, 0.2045], ["Mg", 0.1941, 0.7932, 0.4394], ["Nd", 0.4179, 0.7111, 0.8426], ["Mg", 0.4849, 0.6182, 0.2988], ["O", 0.5769, 0.9902, 0.3452], ["Mg", 0.6362, 0.1395, 0.7551], ["O", 0.4904, 0.7892, 0.2416], ["Nd", 0.1993, 0.3272, 0.6199], ["O", 0.499, 0.5305, 0.9501], ["O", 0.1135, 0.7995, 0.2868], ["O", 0.6147, 0.2519, 0.1725], ["Nd", 0.6876, 0.0221, 0.5057], ["Mg", 0.499, 0.9372, 0.9857], ["O", 0.7824, 0.1859, 0.3953], ["Mg", 0.5958, 0.6428, 0.031], ["O", 0.5791, 0.6729, 0.7266], ["O", 0.1928, 0.1163, 0.9862]]}, "run_times": ["r²SCAN and HSE06 on the channel's crystal in our DFT code (8 atoms): 46 s on 16 vCPUs (Intel Xeon).", "melt, quench and vibrations of the glass with PET-MAD, 6 runs (108 atoms): 1,228 to 2,062 s each on 4 vCPUs (AMD EPYC, Intel Xeon).", "r²SCAN relaxation of the glass in our DFT code, 6 runs (108 atoms): 171 to 742 s each on 16 vCPUs (AMD EPYC, Intel Xeon).", "levels of the glass in our DFT code, once with HSE06 and twice with dielectric-dependent PBE0, 6 runs (108 atoms): 230 to 869 s each on 16 vCPUs (AMD EPYC, Intel Xeon).", "melt and quench of the insulator on the channel with PET-MAD, 10 runs (235 atoms): 1,196 to 2,361 s each on 16 vCPUs (AMD EPYC).", "r²SCAN relaxation of the stack in our DFT code, 10 runs (235 atoms): 392 to 679 s each on 16 vCPUs (AMD EPYC, Intel Xeon)."]}